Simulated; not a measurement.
{"material": "amorphous SiO₂/largely crystalline HfO₂ with an oxide layer of Pr, at 3.6×10¹⁴ cations/cm²", "family": "thinner and thicker dipole layers between amorphous silica and largely crystalline hafnia", "design": {"dopant": "Pr", "codopant": null, "share": 50, "cations": 4}, "added_cations_1e14_per_cm2": {"Pr": 3.63}, "method": "Learned potentials made this structure. NEP89 quenched the two films, and PET-MAD relaxed them, and then, with every mass set to 25 u, melted the middle of the stack at 5000 K, held it at 3200 K for 4.5 ps, cooled it to 1400 K in 9 ps and then to 100 K, and relaxed it. r²SCAN in our DFT code at 500 eV (PAW, Γ point, dipole correction) then relaxed it for up to 12 steps, towards 0.12 eV/Å. Atoms tagged 0 stayed where the potentials put them, and those tagged 2 moved as one body. The undoped stacks' and crystalline oxides' values were calculated beforehand in our DFT code, with the same PAW files. A threshold shift is the vacuum step of a blank, which is the same stack with a layer of HfO₂, less this stack's. The learned potential is poor for open 4f shells, so it melted La in place of Pr, and only the DFT relaxation tells the two apart. There Pr is trivalent, with its 4f electrons held in the core, so their levels are left out of the gap. The blank's layer has as many cations as this one. What HSE06 adds to the blank is taken from a blank with eight. No cell was tested for whether bonds still join the silica to the hafnia.", "check_against_measurements": "At this dose the method failed its check. With La, Al and Y, mean shifts from the blank were 0.165 V off, where predicting no shift gives 0.166, though the three came out in the measured order. From the stack with no layer, which wasn't the check's zero, they were 0.05 V off. The measured values were interpolated or scaled from other doses, and the other elements and quantities are unchecked at this one. No measured shift was compared for Pr.", "limits": "There is no silicon channel, gate metal or fixed charge, and the layer was put at the interface by hand. The potentials have no explicit long-range electrostatics. PET-MAD's energies favour large dipoles more than r²SCAN's do, so it probably exaggerates differences between layers. The slab's free faces can set its gap. The melt's height is fixed by an assumed volume for each oxide, which the added thickness mostly repeats.", "note": "This is one small glass. Its step scatters from glass to glass by 0.6 to 1.2 V, depending on the layer, so only the mean of many is a prediction. A state's shares are as our DFT code divides it among the atoms, and another division would give other shares.", "caution": "Some of these results are doubtful; see the notes after them.", "zero_of_the_shifts": "The blank only adds HfO₂ to HfO₂, which should shift nothing, yet its vacuum step lies 0.21 ± 0.05 V from that of the stack with no layer, for an unknown cause. So the zero of these shifts is unsure by about that much, and those from the blank were mostly more negative than the measured ones.", "threshold_shift_of_all_cells_V": {"mean": -0.309, "standard_error": 0.072, "cells": 127, "mean_from_the_stack_with_no_layer": -0.095}, "r2SCAN": {"vacuum_step_hafnia_less_silica_eV": -1.251, "slab_gap_eV": 4.209, "highest_filled_state_shares": {"Si": 0.01, "O": 0.96, "Hf": 0.03, "Pr": 0.0}, "lowest_empty_state_shares": {"Si": 0.0, "O": 0.4, "Hf": 0.6, "Pr": 0.0}, "threshold_shift_V": 0.069, "largest_force_left_eV_per_angstrom": 0.109, "dopants": {"Pr": {"effective_coordination_number": 5.09, "oxygen_bond_angstrom": 2.422, "share_of_its_oxygens_on_Si": 0.59, "share_of_its_oxygens_on_Hf": 0.55}}, "Si_O_Si_bridges": 43, "oxygens_on_one_Si": 10, "O_O_bonds": 0}, "structure_from_the_learned_potentials": {"cell_angstrom": [10.5, 10.5, 28.0], "elements": "Si Si O O O Si O Si Si O O Si O O Si O O O O O O Si O O Si Si Si Si O O O Si O O O O Si O Si O O O O O Si O O O Si O O Si O Si O O Si O O O Si O Si O O O O O Si O Si O O O O Hf O Hf O Hf O O Hf O Hf Hf O O Hf O O O Hf O Hf O Hf O O O Hf O Hf O Hf Hf O Hf O O O O O O O O O O O O Hf O O O O Hf Hf O O Hf O O O Hf Hf Hf O Hf O O Hf O O O O Pr O Pr O Pr O Pr O O", "tags": "0110110001000111101101101011110110011101111111001001001110100000110001002121111122221222211212122111112211122121112121212212121212222122211122111111111111", "positions_angstrom": [[5.265, 9.789, 6.31], [7.511, 5.786, 9.374], [7.75, 0.605, 14.018], [4.364, 3.748, 6.715], [8.612, 5.321, 10.464], [1.085, 6.58, 12.073], [2.082, 4.79, 7.365], [4.171, 7.804, 8.323], [0.012, 1.104, 7.037], [0.541, 2.98, 13.902], [4.382, 6.175, 8.043], [0.307, 8.926, 6.045], [2.952, 1.602, 7.52], [8.666, 2.764, 15.287], [10.016, 8.867, 11.333], [7.045, 2.982, 13.152], [10.431, 7.675, 12.354], [5.263, 8.869, 7.687], [10.366, 3.764, 11.563], [9.053, 9.803, 12.307], [6.665, 4.502, 8.836], [3.763, 8.059, 11.486], [1.792, 2.932, 9.246], [0.81, 10.486, 6.149], [9.072, 10.087, 13.965], [8.231, 9.89, 6.282], [1.087, 1.508, 14.064], [6.516, 7.562, 11.671], [5.541, 3.522, 11.09], [1.972, 1.001, 12.774], [0.596, 0.721, 8.535], [7.405, 2.182, 14.549], [4.725, 4.38, 13.59], [3.448, 6.298, 5.674], [4.139, 8.991, 5.384], [7.464, 7.098, 12.849], [2.228, 0.024, 11.506], [7.517, 2.167, 10.022], [2.056, 1.378, 8.853], [2.54, 7.212, 12.091], [9.361, 8.408, 9.912], [10.414, 0.428, 14.266], [6.562, 6.774, 10.219], [4.89, 1.683, 12.843], [10.132, 4.829, 10.371], [0.888, 9.713, 11.107], [1.498, 8.148, 5.254], [10.365, 4.466, 8.842], [10.477, 4.252, 13.129], [6.758, 9.815, 5.624], [2.825, 8.132, 7.465], [6.313, 3.158, 9.674], [8.307, 6.558, 8.135], [2.994, 7.885, 5.857], [3.88, 8.063, 9.886], [2.756, 0.684, 10.128], [5.43, 3.25, 12.714], [8.932, 0.849, 6.674], [1.195, 5.405, 13.185], [9.318, 9.075, 5.356], [3.603, 5.219, 6.935], [0.397, 2.699, 6.926], [4.455, 2.186, 7.321], [5.073, 0.924, 6.484], [4.971, 7.344, 12.25], [0.739, 6.004, 10.614], [5.297, 2.321, 8.72], [10.45, 8.149, 7.464], [1.056, 3.74, 8.035], [6.511, 9.117, 11.246], [9.045, 8.014, 8.293], [8.076, 9.159, 7.715], [2.148, 5.514, 22.686], [4.049, 9.547, 17.012], [9.143, 5.514, 22.683], [9.19, 8.836, 17.124], [7.834, 7.276, 17.425], [3.938, 5.529, 18.641], [8.97, 8.866, 15.008], [7.414, 0.556, 18.701], [9.137, 2.704, 22.742], [2.142, 0.263, 22.692], [0.394, 1.555, 22.32], [0.398, 0.302, 20.736], [9.039, 3.236, 17.248], [9.15, 9.393, 21.223], [9.148, 0.265, 22.694], [0.394, 3.028, 20.934], [3.896, 6.804, 22.318], [4.138, 4.355, 16.971], [2.472, 8.113, 15.268], [5.645, 7.953, 22.745], [7.331, 5.636, 18.579], [5.641, 0.263, 22.679], [2.026, 8.62, 17.089], [7.403, 0.296, 20.736], [2.146, 4.141, 21.215], [0.229, 7.509, 17.418], [2.16, 4.392, 18.892], [2.309, 1.697, 18.7], [5.686, 2.966, 17.347], [2.192, 9.648, 19.02], [9.141, 4.139, 21.216], [7.381, 5.55, 20.736], [0.698, 5.575, 17.745], [3.95, 0.4, 18.626], [0.426, 2.527, 17.282], [5.638, 4.143, 21.219], [2.148, 2.706, 22.743], [5.665, 9.587, 19.097], [2.146, 7.956, 22.744], [0.416, 10.058, 17.037], [2.674, 6.861, 17.874], [5.584, 1.624, 18.915], [7.4, 8.274, 20.933], [9.199, 1.68, 18.896], [5.641, 5.511, 22.697], [9.098, 9.609, 19.011], [3.883, 0.294, 20.731], [9.022, 4.511, 19.023], [5.646, 9.385, 21.215], [5.638, 2.704, 22.743], [5.685, 4.316, 19.089], [3.896, 8.27, 20.925], [9.65, 5.112, 16.638], [3.89, 1.554, 22.312], [2.375, 2.995, 17.038], [3.892, 3.018, 20.918], [5.533, 6.832, 18.594], [7.395, 6.803, 22.32], [0.398, 8.274, 20.923], [0.4, 5.551, 20.731], [7.388, 3.024, 20.924], [0.472, 0.792, 18.664], [0.398, 6.807, 22.314], [2.147, 9.392, 21.217], [3.9, 5.547, 20.734], [5.837, 8.349, 17.304], [7.431, 2.017, 17.352], [5.476, 7.259, 15.686], [7.391, 1.557, 22.314], [9.15, 7.954, 22.746], [4.052, 1.722, 16.907], [7.295, 9.804, 17.037], [9.192, 4.971, 13.655], [3.538, 6.082, 14.816], [1.753, 4.806, 16.256], [4.222, 0.584, 14.814], [7.074, 4.536, 16.928], [7.828, 6.145, 14.877], [5.976, 2.117, 15.334], [6.868, 0.71, 11.56], [3.468, 9.583, 12.011], [2.169, 1.614, 15.275]]}, "structure_after_r2SCAN": {"cell_angstrom": [10.5, 10.5, 28.0], "elements": "Si Si O O O Si O Si Si O O Si O O Si O O O O O O Si O O Si Si Si Si O O O Si O O O O Si O Si O O O O O Si O O O Si O O Si O Si O O Si O O O Si O Si O O O O O Si O Si O O O O Hf O Hf O Hf O O Hf O Hf Hf O O Hf O O O Hf O Hf O Hf O O O Hf O Hf O Hf Hf O Hf O O O O O O O O O O O O Hf O O O O Hf Hf O O Hf O O O Hf Hf Hf O Hf O O Hf O O O O Pr O Pr O Pr O Pr O O", "tags": "0110110001000111101101101011110110011101111111001001001110100000110001002121111122221222211212122111112211122121112121212212121212222122211122111111111111", "positions_angstrom": [[5.265, 9.789, 6.31], [7.52, 5.775, 9.363], [7.82, 0.412, 13.87], [4.364, 3.748, 6.715], [8.604, 5.288, 10.465], [1.141, 6.489, 12.069], [2.082, 4.79, 7.365], [4.171, 7.804, 8.323], [0.012, 1.104, 7.037], [0.607, 2.866, 13.827], [4.382, 6.175, 8.043], [0.307, 8.926, 6.045], [2.952, 1.602, 7.52], [8.792, 2.522, 15.094], [10.115, 8.761, 11.262], [7.121, 2.792, 13.013], [10.542, 7.64, 12.355], [5.263, 8.869, 7.687], [10.4, 3.663, 11.494], [9.131, 9.721, 12.166], [6.665, 4.502, 8.836], [3.805, 7.964, 11.488], [1.793, 2.927, 9.248], [0.81, 10.486, 6.149], [9.155, 9.932, 13.82], [8.231, 9.89, 6.282], [1.14, 1.388, 13.929], [6.548, 7.586, 11.615], [5.615, 3.48, 11.032], [1.987, 0.96, 12.6], [0.596, 0.721, 8.535], [7.498, 1.982, 14.392], [4.754, 4.142, 13.518], [3.448, 6.298, 5.674], [4.139, 8.991, 5.384], [7.573, 7.174, 12.738], [2.282, -0.077, 11.404], [7.606, 2.158, 9.857], [2.056, 1.378, 8.853], [2.634, 7.028, 12.065], [9.381, 8.33, 9.891], [10.486, 0.285, 14.126], [6.575, 6.786, 10.177], [5.009, 1.486, 12.63], [10.119, 4.787, 10.37], [0.977, 9.584, 10.962], [1.498, 8.148, 5.254], [10.365, 4.466, 8.842], [10.5, 4.13, 13.069], [6.758, 9.815, 5.624], [2.825, 8.132, 7.465], [6.368, 3.128, 9.618], [8.307, 6.558, 8.135], [2.994, 7.885, 5.857], [3.88, 8.03, 9.885], [2.816, 0.624, 10.056], [5.495, 3.074, 12.604], [8.932, 0.849, 6.674], [1.198, 5.302, 13.167], [9.318, 9.075, 5.356], [3.603, 5.219, 6.935], [0.397, 2.699, 6.926], [4.455, 2.186, 7.321], [5.073, 0.924, 6.484], [5.036, 7.283, 12.25], [0.733, 5.951, 10.617], [5.297, 2.321, 8.72], [10.45, 8.149, 7.464], [1.056, 3.74, 8.035], [6.422, 9.126, 11.189], [9.045, 8.014, 8.293], [8.076, 9.159, 7.715], [2.284, 5.309, 22.424], [4.215, 9.379, 16.742], [9.28, 5.308, 22.42], [9.346, 8.661, 16.918], [7.977, 7.103, 17.182], [4.086, 5.365, 18.384], [9.082, 8.677, 14.821], [7.535, 0.386, 18.456], [9.273, 2.499, 22.48], [2.279, 0.058, 22.43], [0.531, 1.35, 22.058], [0.535, 0.096, 20.474], [9.181, 3.052, 17.02], [9.286, 9.188, 20.96], [9.285, 0.06, 22.432], [0.53, 2.823, 20.672], [4.032, 6.598, 22.056], [4.269, 4.206, 16.717], [2.615, 8.037, 14.997], [5.781, 7.748, 22.483], [7.463, 5.448, 18.316], [5.777, 0.058, 22.416], [2.163, 8.45, 16.818], [7.54, 0.091, 20.474], [2.283, 3.936, 20.953], [0.383, 7.333, 17.171], [2.305, 4.223, 18.638], [2.436, 1.516, 18.488], [5.795, 2.796, 17.109], [2.34, 9.452, 18.75], [9.277, 3.934, 20.954], [7.518, 5.345, 20.474], [0.833, 5.404, 17.492], [4.078, 0.221, 18.374], [0.558, 2.341, 17.056], [5.775, 3.938, 20.957], [2.284, 2.5, 22.481], [5.794, 9.402, 18.844], [2.282, 7.75, 22.482], [0.548, 9.88, 16.79], [2.857, 6.67, 17.516], [5.699, 1.441, 18.676], [7.536, 8.069, 20.671], [9.334, 1.482, 18.652], [5.777, 5.306, 22.435], [9.239, 9.418, 18.78], [4.02, 0.089, 20.469], [9.143, 4.315, 18.782], [5.782, 9.18, 20.953], [5.774, 2.498, 22.481], [5.818, 4.135, 18.832], [4.033, 8.065, 20.663], [9.775, 4.945, 16.425], [4.027, 1.349, 22.05], [2.5, 2.818, 16.824], [4.029, 2.813, 20.655], [5.678, 6.658, 18.345], [7.531, 6.598, 22.058], [0.535, 8.069, 20.661], [0.536, 5.346, 20.469], [7.524, 2.818, 20.662], [0.607, 0.606, 18.421], [0.535, 6.602, 22.052], [2.283, 9.186, 20.955], [4.036, 5.342, 20.472], [5.974, 8.186, 17.069], [7.55, 1.888, 17.17], [5.621, 7.054, 15.478], [7.527, 1.352, 22.052], [9.287, 7.748, 22.484], [4.156, 1.557, 16.686], [7.442, 9.637, 16.803], [9.168, 4.792, 13.528], [3.633, 5.886, 14.704], [1.879, 4.618, 16.005], [4.277, 0.386, 14.569], [7.192, 4.388, 16.655], [7.94, 6.144, 14.746], [6.074, 1.888, 15.16], [7.089, 0.673, 11.44], [3.46, 9.477, 12.024], [2.26, 1.423, 15.101]]}, "notes_on_the_results": {"known_limit": "Where our DFT code holds a lanthanide's 4f shell in the core, it uses pslibrary's PAW files with an added f projector. That projector was set by agreement with VASP, so a repeat in VASP isn't wholly independent. "}, "run_times": ["melt and quench of 2 cells with the learned potential PET-MAD, 64 runs (154 atoms): 2,975 to 7,373 s each on 4 vCPUs (AMD EPYC, Intel Xeon).", "r²SCAN relaxation in our DFT code, 128 runs (154 atoms): 126 to 710 s each on 16 vCPUs (AMD EPYC, Intel Xeon).", "HSE06 single point in our DFT code, 4 runs (154 atoms): 412 to 942 s each on 16 vCPUs (AMD EPYC, Intel Xeon)."]}